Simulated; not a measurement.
{"series": "H in the O vacancy + H on a nearby anion → the vacancy + H₂, in a cell of charge +2, at the vacancy that O111 leaves in a stack of amorphous HfO₂ on amorphous InGa₃Zn₂O₈, and in stacks made from the same glass, by the channel's share of In among In and Ga", "what_changes": "the channel's share of In among In and Ga, and with it the glass's own bonds and built-in field, as it rearranged when its cations were replaced. So a change between members is partly an accident of this small cell, and needn't have the sign of the mean over a film", "about": "These values are gathered from the members' own records, and the series may have further members that aren't given here. A pair of members is compared in the methods that have both. The methods disagree on it if two put it in opposite orders, each by more than any stated margin, and it's otherwise too close to tell if one is within that margin. Signs are counted likewise. A percentage is null where the mean size is within the margin. Agreement between methods doesn't show that they're right.", "quantities": [{"quantity": "the barrier from the start, in eV", "methods_and_checks": ["Plane-wave PAW DFT, with waves that fade out about a cutoff of 510 eV and end at 561, the one k-point (¼, ¼, ¼) and 0.01 eV of Gaussian smearing. A learned potential proposed each route, and r²SCAN and HSE06 each relaxed its ends and its elastic band, unless a member's note says otherwise. The other hybrids are single points on HSE06's path, and the other functionals on r²SCAN's. Each member has its own lowest route, so the partner atoms can differ, as well as what the series changes. A route has a start and an end. Each is this route's own local minimum, with the reactants or the products side by side, and their lowest form can lie well under it. Against 10 measured activation energies of H₂'s reaction with dangling bonds and of the H's loss, with zero-point terms, HSE06 was 0.35 eV off on average (16% of their size). That missed our marks, but beat predicting no change between like cases. The others' mean misses were: HISS 0.36 eV (17%), r²SCAN 0.39 eV (18%). At the Si and Ge of a channel, its barriers counted from H₂ in the gas were on average 0.33 eV too low (21%), and its energies to free an H atom 0.48 eV too high (18%). Some of the measured barriers count from H₂ dissolved in the oxide, which could move that first error by 0.1 eV (6%) either way. Those are all in Si, SiGe, SiC or SiO₂, and no other material's, passivant's or step's energy was checked."], "members": [{"member": "25%: a vacancy of O, with amorphous InGa₃Zn₂O₈", "note": "In r²SCAN another route's start, with the reactants placed otherwise, lies 0.06 eV under this one's, so the barrier from there is that much higher.", "HSE06": 0.97, "HISS": 1.04, "r²SCAN": 0.88}, {"member": "75%: a vacancy of O, with amorphous In₃GaZn₂O₈", "note": "In HSE06 and r²SCAN the end's H₂ is stretched, so it is bound to the site and not free. In HSE06 and r²SCAN the program warned that an end may lie above its minimum, which would make the barrier from it too low. In HSE06 and r²SCAN an atom over 5 Å away moves by over 0.4 Å between the ends, so the energies may include a change in the stack itself. In HSE06 the path dips at least 0.10 eV under its start on that side of the top, so the barrier from that dip is higher. In r²SCAN the path dips at least 0.06 eV under its start on that side of the top, so the barrier from that dip is higher. The two paths differ in whether Hf172–O201, In27–O240, In39–O204, Zn50–O125 and O99–Hf162 change, so some of the functionals' spread may come from that.", "HSE06": 1.4, "HISS": 1.47, "r²SCAN": 1.25}], "agreement": {"margin": 0.05, "all methods": {"on_each_member's_sign": {"agree": 2, "disagree": 0}, "on_each_pair's_order": {"agree": 1, "disagree": 0}}, "HISS against HSE06": {"on_each_member's_sign": {"agree": 2, "disagree": 0}, "on_each_pair's_order": {"agree": 1, "disagree": 0}, "mean_difference": 0.07, "mean_absolute_difference_as_percent_of_the_mean_size": 5.9, "mean_absolute_difference_in_changes_between_members_as_percent_of_their_mean_size": 0.0}, "r²SCAN against HSE06": {"on_each_member's_sign": {"agree": 2, "disagree": 0}, "on_each_pair's_order": {"agree": 1, "disagree": 0}, "mean_difference": -0.12, "mean_absolute_difference_as_percent_of_the_mean_size": 10.1, "mean_absolute_difference_in_changes_between_members_as_percent_of_their_mean_size": 14.0}}}, {"quantity": "the reverse barrier, in eV", "methods_and_checks": ["Plane-wave PAW DFT, with waves that fade out about a cutoff of 510 eV and end at 561, the one k-point (¼, ¼, ¼) and 0.01 eV of Gaussian smearing. A learned potential proposed each route, and r²SCAN and HSE06 each relaxed its ends and its elastic band, unless a member's note says otherwise. The other hybrids are single points on HSE06's path, and the other functionals on r²SCAN's. Each member has its own lowest route, so the partner atoms can differ, as well as what the series changes. A route has a start and an end. Each is this route's own local minimum, with the reactants or the products side by side, and their lowest form can lie well under it. Against 10 measured activation energies of H₂'s reaction with dangling bonds and of the H's loss, with zero-point terms, HSE06 was 0.35 eV off on average (16% of their size). That missed our marks, but beat predicting no change between like cases. The others' mean misses were: HISS 0.36 eV (17%), r²SCAN 0.39 eV (18%). At the Si and Ge of a channel, its barriers counted from H₂ in the gas were on average 0.33 eV too low (21%), and its energies to free an H atom 0.48 eV too high (18%). Some of the measured barriers count from H₂ dissolved in the oxide, which could move that first error by 0.1 eV (6%) either way. Those are all in Si, SiGe, SiC or SiO₂, and no other material's, passivant's or step's energy was checked."], "members": [{"member": "25%: a vacancy of O, with amorphous InGa₃Zn₂O₈", "note": "In r²SCAN another route's start, with the reactants placed otherwise, lies 0.06 eV under this one's, so the barrier from there is that much higher.", "HSE06": 0.09, "HISS": 0.13, "r²SCAN": 0.1}, {"member": "75%: a vacancy of O, with amorphous In₃GaZn₂O₈", "note": "In HSE06 and r²SCAN the end's H₂ is stretched, so it is bound to the site and not free. In HSE06 and r²SCAN the program warned that an end may lie above its minimum, which would make the barrier from it too low. In HSE06 and r²SCAN an atom over 5 Å away moves by over 0.4 Å between the ends, so the energies may include a change in the stack itself. In HSE06 the path dips at least 0.10 eV under its start on that side of the top, so the barrier from that dip is higher. In r²SCAN the path dips at least 0.06 eV under its start on that side of the top, so the barrier from that dip is higher. The two paths differ in whether Hf172–O201, In27–O240, In39–O204, Zn50–O125 and O99–Hf162 change, so some of the functionals' spread may come from that.", "HSE06": 0.33, "HISS": 0.34, "r²SCAN": 0.36}], "agreement": {"margin": 0.05, "all methods": {"on_each_member's_sign": {"agree": 2, "disagree": 0}, "on_each_pair's_order": {"agree": 1, "disagree": 0}}, "HISS against HSE06": {"on_each_member's_sign": {"agree": 2, "disagree": 0}, "on_each_pair's_order": {"agree": 1, "disagree": 0}, "mean_difference": 0.025, "mean_absolute_difference_as_percent_of_the_mean_size": 11.9, "mean_absolute_difference_in_changes_between_members_as_percent_of_their_mean_size": 12.5}, "r²SCAN against HSE06": {"on_each_member's_sign": {"agree": 2, "disagree": 0}, "on_each_pair's_order": {"agree": 1, "disagree": 0}, "mean_difference": 0.02, "mean_absolute_difference_as_percent_of_the_mean_size": 9.5, "mean_absolute_difference_in_changes_between_members_as_percent_of_their_mean_size": 8.3}}}, {"quantity": "the reaction energy, in eV", "methods_and_checks": ["Plane-wave PAW DFT, with waves that fade out about a cutoff of 510 eV and end at 561, the one k-point (¼, ¼, ¼) and 0.01 eV of Gaussian smearing. A learned potential proposed each route, and r²SCAN and HSE06 each relaxed its ends and its elastic band, unless a member's note says otherwise. The other hybrids are single points on HSE06's path, and the other functionals on r²SCAN's. Each member has its own lowest route, so the partner atoms can differ, as well as what the series changes. A route has a start and an end. Each is this route's own local minimum, with the reactants or the products side by side, and their lowest form can lie well under it. Against 10 measured activation energies of H₂'s reaction with dangling bonds and of the H's loss, with zero-point terms, HSE06 was 0.35 eV off on average (16% of their size). That missed our marks, but beat predicting no change between like cases. The others' mean misses were: HISS 0.36 eV (17%), r²SCAN 0.39 eV (18%). At the Si and Ge of a channel, its barriers counted from H₂ in the gas were on average 0.33 eV too low (21%), and its energies to free an H atom 0.48 eV too high (18%). Some of the measured barriers count from H₂ dissolved in the oxide, which could move that first error by 0.1 eV (6%) either way. Those are all in Si, SiGe, SiC or SiO₂, and no other material's, passivant's or step's energy was checked."], "members": [{"member": "25%: a vacancy of O, with amorphous InGa₃Zn₂O₈", "note": "In r²SCAN another route's start, with the reactants placed otherwise, lies 0.06 eV under this one's, so the barrier from there is that much higher.", "HSE06": 0.88, "HISS": 0.91, "r²SCAN": 0.78}, {"member": "75%: a vacancy of O, with amorphous In₃GaZn₂O₈", "note": "In HSE06 and r²SCAN the end's H₂ is stretched, so it is bound to the site and not free. In HSE06 and r²SCAN the program warned that an end may lie above its minimum, which would make the barrier from it too low. In HSE06 and r²SCAN an atom over 5 Å away moves by over 0.4 Å between the ends, so the energies may include a change in the stack itself. In HSE06 the path dips at least 0.10 eV under its start on that side of the top, so the barrier from that dip is higher. In r²SCAN the path dips at least 0.06 eV under its start on that side of the top, so the barrier from that dip is higher. The two paths differ in whether Hf172–O201, In27–O240, In39–O204, Zn50–O125 and O99–Hf162 change, so some of the functionals' spread may come from that.", "HSE06": 1.07, "HISS": 1.14, "r²SCAN": 0.9}], "agreement": {"margin": 0.05, "all methods": {"on_each_member's_sign": {"agree": 2, "disagree": 0}, "on_each_pair's_order": {"agree": 1, "disagree": 0}}, "HISS against HSE06": {"on_each_member's_sign": {"agree": 2, "disagree": 0}, "on_each_pair's_order": {"agree": 1, "disagree": 0}, "mean_difference": 0.05, "mean_absolute_difference_as_percent_of_the_mean_size": 5.1, "mean_absolute_difference_in_changes_between_members_as_percent_of_their_mean_size": 21.1}, "r²SCAN against HSE06": {"on_each_member's_sign": {"agree": 2, "disagree": 0}, "on_each_pair's_order": {"agree": 1, "disagree": 0}, "mean_difference": -0.135, "mean_absolute_difference_as_percent_of_the_mean_size": 13.8, "mean_absolute_difference_in_changes_between_members_as_percent_of_their_mean_size": 36.8}}}]}